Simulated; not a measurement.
{"formula": "Rb2KOBr", "space_group": "P4/mmm", "property": "relaxed structure and formation energy", "method": {"name": "r²SCAN+rVV10", "program": "dft"}, "notes": ["The hull is built from a list of measured and predicted phases of these elements, in the same method. Most of those were relaxed by a learned potential and then loosely by DFT, which in a few left the potential's cell as it was.", "The formation energy is relative to bcc Rb, bcc K, O₂ molecules and solid Br₂.", "Our list of phases has no other structure of this formula, so none was compared."], "caution": "Some of these results are doubtful; see the notes after them.", "structure": {"cell": {"a": 5.447, "c": 5.132}, "sites": [["Rb", "2e", 0, 0.5, 0.5], ["K", "1a", 0, 0, 0], ["O", "1b", 0, 0, 0.5], ["Br", "1c", 0.5, 0.5, 0]], "relaxed_in": "r²SCAN+rVV10", "before_relaxation": {"source": "a calculated one, made by putting other elements into a structure from the Materials Project or the Crystallography Open Database and relaxing it with the learned potential PET-OMat", "space_group": "Amm2", "cell": {"a": 5.258, "b": 7.932, "c": 7.902}, "sites": [["Rb", "4d", 0, 0.2487, 0], ["K", "2b", 0.5, 0, 0.2584], ["O", "2a", 0, 0, 0.2495], ["Br", "2b", 0.5, 0, 0.7426]]}}, "values": {"formation_energy_eV_per_atom": -1.478, "energy_above_hull_meV_per_atom": 30, "cohesive_energy_eV_per_atom": 2.86, "band_gap_eV": 0.89, "gap_is_direct": true, "least_direct_gap_eV": 0.89, "density_g_per_cm3": 3.34, "volume_Å3_per_atom": 30.46, "magnetic_order": "none", "dimensions_of_bonding": 3, "is_polar": false, "nearest_neighbours_Å": {"K–O": 2.57, "Rb–O": 2.72, "Rb–Br": 3.74}, "neighbours": {"Rb": "2 O at 2.72 Å (180° apart), 4 K at 3.74 Å and 4 Br at 3.74 Å [RbO₂Br₄ octahedron, angles 87 to 93°]", "K": "2 O at 2.57 Å (180° apart), 8 Rb at 3.74 Å and 4 Br at 3.85 Å [KO₂Br₄ octahedron, uneven bonds]", "O": "2 K at 2.57 Å and 4 Rb at 2.72 Å", "Br": "8 Rb at 3.74 Å and 4 K at 3.85 Å"}, "shortest_distances_of_other_pairs_Å": {"Rb–Rb": 3.85}, "lowest_mixture_of_other_formulas": [{"formula": "Rb6OBr4", "space_group": "R-3c", "share_of_atoms": 0.55, "formation_energy_eV_per_atom": -1.77, "structure_is_from": "the Materials Project"}, {"formula": "RbKO", "space_group": "Pnma", "share_of_atoms": 0.3, "formation_energy_eV_per_atom": -1.174, "structure_is_by_analogy": true}, {"formula": "K2O", "space_group": "Fm-3m", "share_of_atoms": 0.15, "formation_energy_eV_per_atom": -1.214, "structure_is_from": "the Materials Project"}], "energy_above_that_mixture_meV_per_atom": 30}, "notes_on_the_results": {"notes": ["DFT reaches this structure both by itself and after a learned potential has taken the relaxation's first steps. No distortion of lower symmetry was looked for, except any that an order of spins or orbitals brings, so the crystal may be unstable against one.", "The crystal's relaxation began in space group Amm2 with 5 atoms in the primitive cell, and ended within 0.03 Å of the higher symmetry of space group P4/mmm.", "No moments survive from a start with parallel spins.", "The band gap is direct, at Γ.", "At its size, the gap in r²SCAN+rVV10 is typically 20 to 40% too narrow, by our tests, and can be under half the real one."], "on_the_method": {"known_error": "On compounds with a large volume per atom in our tests, it missed measured formation enthalpies by 0.06 eV per atom and volumes by 1.7% on average. Its competing phases and elements may have used any of our builds. Put on one zero, their energies agreed within 0.13 meV per atom in nine of ten, but about one magnetic run in fifty ended in another state."}}, "run_times": {"relaxation_and_ground_state": ["The learned potential PET-MAD, first guess at the structure, which DFT may not use (5 atoms): 9 s on 4 vCPUs (Intel Xeon).", "r²SCAN+rVV10 single point, 2 runs (5 atoms, spin-polarised): 16 s (48 k-points) and 17 s (54 k-points) on 4 vCPUs (Intel Xeon).", "r²SCAN+rVV10 relaxation, 3 runs (5 atoms): from 13 s (48 k-points, 4 steps) to 32 s (120 k-points, 8 steps) on 4 vCPUs (Intel Xeon), summing to 69 s.", "r²SCAN+rVV10 relaxation (5 atoms, 250 k-points, 2 steps): 3 s on 16 vCPUs (AMD EPYC).", "r²SCAN+rVV10 single point with band energies, 2 runs (5 atoms, 144 k-points): 11 s (bands at 5 k-points) and 23 s (bands at 140 k-points) on 4 vCPUs (Intel Xeon).", "Together these used 10 vCPU-minutes."]}}